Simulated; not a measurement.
{"formula": "VAu2", "space_group": "Immm", "property": "optical response and colour of a metal", "method": {"name": "r²SCAN", "program": "dft", "known_error": "In our tests on 21 metals, its reflectance near 633 nm missed the measured one by 4 percentage points in the median, but by 19 to 28 in copper, TiN and AuAl₂, and in an earlier test by 38 in VN."}, "notes": ["The spectrum is that of independent particles, without local fields or spin–orbit coupling. The free electrons' damping isn't calculated, but taken as 0.1 eV. The transitions between bands are smeared by 0.1 eV, and their lifetimes, which would smooth peaks and dips, are left out.", "A reflectance is a flat surface's at normal incidence, and the colour is that of its mirror reflection in daylight. They and ε are means over polarisations. The film is free-standing and has that mean ε, and the sunlight is AM1.5G. The sphere is far smaller than the wavelength, and a value for a range is a mean over photon energy.", "r²SCAN puts the filled d bands of Au too high, so any transitions from them begin too low, in a true metal by some tenths of an eV. These are the figures of the magnetic order that is given, and can change much with that order. The plasma energy and colour can be far off if the moments are false.", "The lowest plasmon is taken as the first energy at which ε₁ rises through zero with an ε₂ under 2, or under 5 if that zero is sharp. The strongest peak of energy loss can lie far higher. Over 8 eV ε₁ often grazes zero, so the plasmon can be many eV wide, and another zero could have counted. Its energy hasn't been tested against measurement.", "The remaining notes are on the crystal's structure and ground state.", "A measured crystal that otherwise matches it is reported with a distortion to a lower symmetry, which the calculated one lacks.", "r²SCAN can give a metal moments that are too large, or that the real one lacks, and can choose the wrong order.", "r²SCAN's large moments on V made several metals' volumes over 5% too large in our tests."], "caution": "The crystal's structure or ground state is in some doubt; see the notes after the results.", "structure": {"cell": {"a": 3.265, "b": 3.576, "c": 8.574}, "sites": [["V", "2a", 0, 0, 0], ["Au", "4i", 0, 0, 0.3368]], "relaxed_in": "r²SCAN", "starting_structure": "a measured one from the Crystallography Open Database"}, "values": {"unscreened_plasma_energy_of_free_electrons_eV": 2.58, "polarisation_of_plasmon_and_onset": "along c", "lowest_plasmon_eV": 11.46, "interband_onset_eV": null, "reflectance_percent": {"450 nm": 48, "550 nm": 47, "633 nm": 50, "650 nm": 51}, "permittivity_at_633_nm": {"ε1": 7.0, "ε2": 21}, "interband_ε2": {"0.5 eV": 42, "0.75 eV": 25, "1 eV": 23, "1.25 eV": 22, "1.5 eV": 22, "2 eV": 20, "3 eV": 19, "5 eV": 9.6}, "colour_CIELAB": {"L*": 75, "a*": 2, "b*": 0, "C*": 2}, "sunlight_absorbed_by_an_opaque_piece_percent": 49, "daylight_through_a_10_nm_film_percent": 24, "width_of_hyperbolic_range_eV": null, "absorption_of_a_small_sphere_in_water_um2_per_um3": {"400 to 700 nm": 11, "700 to 1350 nm": 4.7}, "mean_interband_ε2_from_800_to_2500_nm": 24}, "ground_state": {"method": "r²SCAN", "program": "dft", "energy_above_hull_meV_per_atom": 0, "magnetic_order": "antiferromagnetic"}, "notes_on_the_results": {"notes": ["The free electrons' plasma energy is 2.58 eV (2.7 along a, 2.2 along b and 2.8 along c). The plasmon is given for light polarised along c, where the crystal conducts best. That polarisation's ε₁ first rises through zero at 0.71 eV, but with an ε₂ of 27 that is too damped to count as a plasmon. The lowest zero that is sharp, or has little loss, is the plasmon at 11.46 eV.", "For light polarised along c, the ε₂ of the transitions between bands is already over 1 at 0.3 eV, the lowest energy that is looked at, so no onset is given. A clear window, in which it stays under 1 just above the plasmon, is looked for only where the plasmon lies under 5 eV.", "The absorption of a small sphere of it in water has no strong, clear peak between 0.5 and 5 eV, but rises to 54 μm² per μm³ by 5 eV. The sphere's plasmon needs ε₁ near −3.5 and a small ε₂.", "From 3.02 eV to 4.15 eV, ε₁ is negative for one polarisation and positive for another, and that is the widest of several such stretches. But to count as hyperbolic it has to be larger in size than ε₂ in both, and no such range is 0.05 eV wide. Within that stretch it comes nearest at 3.68 eV, where ε is −0.38 + 12i along a, −2.6 + 13i along b and 3.2 + 14i along c.", "The order of its spins splits polarisations that the structure makes alike, so its contrast between polarisations and any hyperbolic range may owe something to that order, and aren't given as values.", "The remaining notes are on the crystal's structure and ground state.", "The crystal's relaxation began in space group Cmcm with 6 atoms in the primitive cell, and ended within 0.03 Å of the higher symmetry of space group Immm.", "Learned potentials relaxed some other structures of this formula and put them higher, and DFT didn't calculate them, so one may still be lower."]}, "run_times": {"this_property": ["r²SCAN single point with independent-particle optics (6 atoms, 960 k-points, 41 empty bands, spin-polarised): 99 min on 16 vCPUs (AMD EPYC)."]}}